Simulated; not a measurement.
{"formula": "Fe3Pd12Au", "space_group": "P4/mmm", "property": "electric field gradients and quadrupole couplings", "method": {"name": "r²SCAN", "program": "our DFT code", "known_error": "These runs use our DFT code's usual PAW data, as the ground state did."}, "notes": ["The gradients are for atoms at rest. Vzz is the tensor's principal value of largest size. A coupling is the size of eQVzz/h, for the isotope's tabulated quadrupole moment Q (Stone, IAEA, INDC(NDS)-0833, 2021). A site's number counts its element's sites in the structure's order.", "Spin–orbit coupling is left out, which can move the gradients at and beside Au. In our tests it moved some heavy elements' by next to nothing, and Bi's in Bi₂Se₃ by over half.", "The gradients are those of the magnetic state, whose order, uneven filling of the orbitals or slight distortion can give a site a gradient or an asymmetry that the structure's symmetry forbids. Where it makes a site's atoms differ, the largest is given. An NQR line leaves out the hyperfine field of that order, which would split it.", "The remaining notes are on the crystal's structure and ground state.", "r²SCAN puts the magnetic metals Cr, Fe and Co too low in energy beside many of their compounds, so one that has been made can seem unstable, most of all where that element is among its competing phases.", "r²SCAN can give a metal moments that are too large, or that the real one lacks, and can choose the wrong order."], "caution": "Some of these results are doubtful; see the notes after them.", "values": {"sites": {"Fe1": {"Vzz_1e21_V_per_m2": 0.1, "asymmetry": 0.0}, "Fe2": {"Vzz_1e21_V_per_m2": -0.79, "asymmetry": 0.0}, "Pd1": {"Vzz_1e21_V_per_m2": -2.49, "asymmetry": 0.0, "isotope": "105Pd", "quadrupole_coupling_size_MHz": 39.7, "highest_NQR_line_MHz": 11.9}, "Pd2": {"Vzz_1e21_V_per_m2": 1.81, "asymmetry": 0.0, "isotope": "105Pd", "quadrupole_coupling_size_MHz": 28.8, "highest_NQR_line_MHz": 8.65}, "Pd3": {"Vzz_1e21_V_per_m2": -2.73, "asymmetry": 0.0, "isotope": "105Pd", "quadrupole_coupling_size_MHz": 43.6, "highest_NQR_line_MHz": 13.1}, "Pd4": {"Vzz_1e21_V_per_m2": -2.68, "asymmetry": 0.11, "isotope": "105Pd", "quadrupole_coupling_size_MHz": 42.8, "highest_NQR_line_MHz": 12.8}, "Pd5": {"Vzz_1e21_V_per_m2": -1.33, "asymmetry": 0.77, "isotope": "105Pd", "quadrupole_coupling_size_MHz": 21.3, "highest_NQR_line_MHz": 5.84}, "Au": {"Vzz_1e21_V_per_m2": 3.1, "asymmetry": 0.0, "Vzz_axis": "along c", "isotope": "197Au", "quadrupole_coupling_size_MHz": 41.0, "highest_NQR_line_MHz": 20.5}}}, "structure": {"cell": {"a": 3.886, "c": 15.552}, "sites": [["Fe", "1a", 0, 0, 0], ["Fe", "2g", 0, 0, 0.2491], ["Pd", "1c", 0.5, 0.5, 0], ["Pd", "1d", 0.5, 0.5, 0.5], ["Pd", "2h", 0.5, 0.5, 0.245], ["Pd", "4i", 0, 0.5, 0.1227], ["Pd", "4i", 0, 0.5, 0.3665], ["Au", "1b", 0, 0, 0.5]], "relaxed_in": "r²SCAN", "starting_structure": "a calculated one from the Alexandria database"}, "ground_state": {"method": "r²SCAN", "program": "our DFT code", "energy_above_hull_meV_per_atom": 7, "magnetic_order": "ferromagnetic"}, "notes_on_the_results": {"notes": ["At Au, a coarser mesh of k-points changes the gradient by 11%.", "By Löwdin's projections in our DFT code, Au's d orbitals hold 9.70 electrons, and dxy + dx²−y² − (dxz + dyz)/2 − dz² is 0.00, with z along the axis of Vzz. These counts move charge from anions to cations, so they compare only between sites with like neighbours, and to about 0.03 electron. A positive imbalance makes Vzz more positive, but uneven p orbitals, which aren't counted, often outweigh it.", "The gradient at Pd1, Pd2, Pd3, Pd4 and Pd5 is what is left of large parts that cancel. In our repeats of gradients over 0.3 × 10²¹ V/m² that passed our other checks, our DFT code's and VASP's sizes differed by over a quarter at 3 of 36 sites of Pd.", "The gradient at Au is less sure than the known error says. Those of linear gold(I) were 11 to 38% too small, and those of square-planar gold(III) up to 1.9 mm/s off, most of all where the measured one is near zero.", "At Fe1, Fe2, Pd1, Pd2, Pd3, Pd4 and Pd5, a coarser mesh of k-points may change the gradient by up to a quarter, or by 0.04 × 10²¹ V/m² where it is small."]}, "run_times": {"this_property": ["Our DFT code, r²SCAN single point with electric field gradients (16 atoms, 768 k-points, spin-polarised): 67 s on 16 vCPUs (Intel Xeon).", "Our DFT code, r²SCAN single point with electric field gradients on a coarser k-mesh as a check (16 atoms, 392 k-points, spin-polarised): 2.5 min on 4 vCPUs (Intel Xeon).", "Our DFT code, r²SCAN single point (16 atoms, 1,152 k-points, spin-polarised): 3.8 min on 16 vCPUs (Intel Xeon).", "Together these used 89 vCPU-minutes."]}}